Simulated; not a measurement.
{"formula": "Sc4RuAl", "space_group": "F-43m", "property": "orbital make-up of the electronic states", "method": {"name": "r²SCAN, with Löwdin's projections of the states", "program": "our DFT code", "known_error": "In our tests on 61 crystals, our DFT code and VASP agreed within 0.05 eV on a centre and 1 point on a share nine times in ten, but another choice of orbitals often changes a share by 10 to 60% of itself, and typically moves a centre by 0.1 eV, or by 0.3 for an early metal's d and 0.7 for a metal's p."}, "notes": ["Our DFT code projects the states on free atoms' orbitals, made orthogonal by Löwdin's method, and our own script averages over energy, so counts and shares are approximate.", "A shell's centre is the mean energy of the middle 80% of its filled states, over all its element's atoms, and its marks are the means around their 10% and 90% points. Its count includes its share of the bonds, so a formally empty shell has one too.", "Energies are from the Fermi level, and states are counted down to −12 eV, or −17 for Sc 3d and Al 3p. A shell may have gaps between its marks, so its centre is a mean and needn't be a level. Weight in a distant band can pull a mark far out, and the centre too.", "Densities of states are of both spins, and are converged to about 5%, except beside narrow peaks and in dips. Those at the Fermi level are averaged over about 0.1 eV, so beside a steep edge they take in its tail.", "The rest of the states lies in shells that aren't named, such as most elements' outer s, or in no orbital, as between the atoms. Most metals' empty p shells aren't projected on, so their neighbours' counts and shares take in part of that weight.", "The d shell of Sc is wide enough to take in part of the neighbours' states, so its weight in the filled states and at the Fermi level can be too high."], "structure": {"cell": {"a": 12.566}, "sites": [["Sc", "16e", 0.1041, 0.1041, 0.1041], ["Sc", "24f", 0.3096, 0, 0], ["Sc", "24g", 0.5564, 0.25, 0.25], ["Ru", "16e", 0.8927, 0.8927, 0.8927], ["Al", "16e", 0.3301, 0.3301, 0.3301]], "relaxed_in": "r²SCAN", "starting_structure": "a calculated one from the Alexandria database"}, "values": {"filled_shells": {"Sc 3d": {"electrons_per_atom": 1.8, "centre_eV": -1.42, "lower_mark_eV": -3.0, "upper_mark_eV": -0.2}, "Ru 4d": {"electrons_per_atom": 7.7, "centre_eV": -2.15, "lower_mark_eV": -2.9, "upper_mark_eV": -1.1}, "Al 3p": {"electrons_per_atom": 2.6, "centre_eV": -2.32, "lower_mark_eV": -5.4, "upper_mark_eV": -0.4}}, "states_at_the_fermi_level_per_eV_per_atom": 0.89, "mean_states_per_eV_per_atom_in_ranges_from_the_fermi_level": {"−1.5 to 0 eV": 0.8, "−0.3 to 0 eV": 0.79, "0 to 0.3 eV": 0.67, "0 to 1.5 eV": 0.88}, "shares_at_the_fermi_level_percent": {"Sc 3d": 71, "Al 3p": 8, "Ru 4d": 7, "the rest": 15}, "states_at_the_fermi_level_per_eV_per_atom_of_its_element": {"Sc 3d": 0.95, "Ru 4d": 0.35, "Al 3p": 0.41}}, "ground_state": {"method": "r²SCAN", "program": "our DFT code", "energy_above_hull_meV_per_atom": 28, "magnetic_order": "none"}, "notes_on_the_results": {"notes": ["Within 1.5 eV of the Fermi level the density of states, per eV and atom and averaged over about 0.1 eV, is highest (1.50) at the upper end of that range. Within 1.5 eV of the Fermi level it is lowest (0.21) at +1.25 eV."]}, "run_times": {"this_property": ["Our DFT code, r²SCAN single point with density of states (24 atoms, 5×5×5 k-mesh, 9×9×9 k-mesh for the density of states): 40 s on 16 vCPUs (AMD EPYC)."]}}